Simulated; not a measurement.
{"formula": "Ba12In3O4", "space_group": "Im-3", "property": "vacancy", "of": {"defect": "In vacancy", "charge": 0}, "method": {"name": "r²SCAN+rVV10 supercell, relaxed in a fixed cell", "program": "dft", "known_error": "In 25 pure metals the vacancy's energy was 0.3 eV from the measured one on average and up to 1.1 eV off; no alloy or metallic compound was checked, and of magnetic compounds only two oxides, whose O vacancies were 0.3 and 0.9 eV too high."}, "values": {"formation_energy_with_its_atom_put_in_its_element_eV": null, "element_as": null, "change_of_net_moment_muB": null}, "structure": {"cell": {"a": 10.962}, "sites": [["Ba", "24g", 0, 0.2431, 0.2658], ["In", "6b", 0, 0.5, 0.5], ["O", "8c", 0.25, 0.25, 0.25]], "relaxed_in": "r²SCAN+rVV10", "starting_structure": "a calculated one from the Alexandria database"}, "ground_state": {"method": "r²SCAN+rVV10", "program": "dft", "energy_above_hull_meV_per_atom": 20, "magnetic_order": "none"}, "notes_on_the_results": {"notes": ["Its energy isn't settled. Of the 34 atoms over 6.6 Å away, it moves 4 by more than the 0.5 Å that is allowed. The largest such move is Ba's 0.53 Å, so the supercell may be too small for it, or the crystal unstable. The crystal itself has a lower form, into which the defect lets it relax. With the atom put back, the supercell of 57 atoms relaxes to 5 meV per atom under the crystal, or 0.29 eV in all. There Ba has moved furthest, by 0.51 Å, and to within 0.1 Å the space group is Immm. In a metal, so small a gain may come from the sampling of k-points. In a supercell of 57 atoms that repeats every 11.0 Å, the calculation gave 2.19 eV for the vacancy, against fcc In (space group Fm-3m). The vacancy is set against the supercell relaxed without it, which lies 0.29 eV under the undistorted crystal. A lone vacancy's energy in this crystal may be very different, so nothing here counts as a value. A learned potential (PET-OMat) finds the crystal itself ready to distort, as DFT does, so DFT started from the undistorted crystal. Other minima weren't looked for, and one may be lower."]}, "run_times": {"this_property": ["The learned potential PET-OMat, relaxations of a supercell with a vacancy (56 atoms, 1 defect position): 2.0 min on 16 vCPUs (AMD EPYC).", "r²SCAN+rVV10 relaxation in a fixed cell (56 atoms, 9 k-points, 8 steps): 76 s on 16 vCPUs (Intel Xeon).", "r²SCAN+rVV10 relaxation in a fixed cell (57 atoms, 9 k-points, 8 steps): 2.5 min on 4 vCPUs (Intel Xeon 6975P-C).", "r²SCAN+rVV10 single point, 3 runs: from 14 s (19 atoms, 6×6×6 k-mesh) to 3.4 min (57 atoms, 72 k-points) on 16 vCPUs (Intel Xeon), summing to 4.8 min.", "r²SCAN+rVV10 single point (19 atoms, 3×3×3 k-mesh): 17 s on 4 vCPUs (Intel Xeon Platinum 8375C).", "Together these used 2.3 vCPU-hours.", "Its runs, timed or not, include those on the perfect crystal, but not any shared ones behind its element's energy."]}}